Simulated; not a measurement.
{"formula": "Ca3Cu2O5", "space_group": "Immm", "property": "magnetic ground state among collinear orders", "method": {"name": "r²SCAN", "program": "dft", "known_error": "On insulators without a U in our tests, it told rightly whether a magnet has a net moment or is an antiferromagnet in 124 of 135, missed measured ordered moments by 0.4 μB on average, and gave an order to 9 of 22 that really have none."}, "notes": ["The moments are spins alone, and a site's is that within a sphere whose radius is about 0.4 of its atom's shortest bond.", "A label such as O2 counts that element's sites, in the structure's order."], "caution": "Some of these results are doubtful; see the notes after them.", "structure": {"cell": {"a": 3.215, "b": 3.803, "c": 19.792}, "sites": [["Ca", "2a", 0, 0, 0], ["Ca", "4i", 0, 0, 0.1879], ["Cu", "4i", 0, 0, 0.4024], ["O", "2c", 0.5, 0.5, 0], ["O", "4i", 0, 0, 0.3046], ["O", "4j", 0.5, 0, 0.0962]], "relaxed_in": "r²SCAN", "starting_structure": "a calculated one, made by putting other elements into a structure from the Materials Project or the Crystallography Open Database and relaxing it with the learned potential PET-OMat"}, "values": {"magnetic_order": "antiferromagnetic", "kind_of_order_is_decided_in_this_method": true, "net_moment_μB_per_formula_unit": 0.0, "site_moments_μB": {"Cu": [0.48, -0.48], "O2": [0.08, -0.08]}, "list_of_orders": [{"order": "the ground state's order (spins opposed in all of the Cu–Cu pairs at 3.21 Å, all at 3.80 Å, all at 3.86 Å and half at 6.53 Å)", "energy_meV_per_magnetic_atom": -81}, {"order": "spins opposed in half of the Cu–Cu pairs at 3.21 Å, all at 3.80 Å, all at 3.86 Å and half at 6.53 Å", "energy_meV_per_magnetic_atom": -80}, {"order": "spins opposed in none of the Cu–Cu pairs at 3.21 Å, all at 3.80 Å, all at 3.86 Å and half at 6.53 Å", "energy_meV_per_magnetic_atom": -78}, {"order": "spins opposed in all of the Cu–Cu pairs at 3.21 Å, all at 3.80 Å, none at 3.86 Å and half at 6.53 Å", "energy_meV_per_magnetic_atom": -25}, {"order": "parallel spins (0.2 μB on Cu)", "energy_meV_per_magnetic_atom": 0}]}, "ground_state": {"method": "r²SCAN", "program": "dft", "energy_above_hull_meV_per_atom": 4}, "notes_on_the_results": {"notes": ["By their coarse meshes of k-points, the list's energies can be several meV off.", "Spins are opposed in all of the Cu–Cu pairs at 3.21 Å and in all at 3.80 Å. The pairs that O bridges at over 140° are Cu–O–Cu at 3.80 Å (178°) and 3.86 Å (180°), all opposed.", "This is the lowest state found from 12 collinear starts. The list's distances and energies, per Cu, are from rougher runs with fewer k-points, on the structure relaxed from parallel spins. With the full k-points, and relaxed only where that promised a gain, this state lies 85 meV per Cu below parallel spins. The list leaves out further states, from −24 up. In the list, the state at 0 is a metal.", "Without a U, the gap in r²SCAN of a compound with moments on an open d shell can be several times too narrow."]}}